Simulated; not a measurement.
{"formula": "YAu2InGa", "space_group": "P4/nmm", "property": "plasma frequency and Fermi velocity", "method": {"name": "r²SCAN", "program": "The DFT code and BoltzTraP2 26.3.1", "known_error": "In our tests on 28 metals, its plasma frequencies missed the measured ones by 13% in the median and were mostly too high, most of all in the magnets Fe and FeSn, at 1.7 and 2.6 times the measured."}, "notes": ["BoltzTraP2 interpolated the bands from 616 irreducible k-points. The sums over the Fermi surface are at 300 K, without spin–orbit coupling. The plasma frequency is Drude's, unscreened. All electrons are taken to have one mean free path λ, which isn't calculated. Correlations that make electrons heavier are left out."], "values": {"plasma_frequency_eV": 5.52, "rms_fermi_velocity_1e5_m_per_s": 7.45, "resistivity_times_mean_free_path_1e-16_ohm_m2": 12.8, "lowest_plasma_frequency_eV": 5.35, "highest_plasma_frequency_eV": 5.61, "resistivity_times_mean_free_path_along_best_axis_1e-16_ohm_m2": 12.1, "resistivity_times_mean_free_path_along_worst_axis_1e-16_ohm_m2": 14.4}, "structure": {"origin_choice": 2, "cell": {"a": 4.331, "c": 11.24}, "sites": [["Y", "2c", 0.25, 0.25, 0.2288], ["Au", "2a", 0.75, 0.25, 0], ["Au", "2c", 0.25, 0.25, 0.6574], ["In", "2b", 0.75, 0.25, 0.5], ["Ga", "2c", 0.25, 0.25, 0.8747]], "relaxed_in": "r²SCAN", "starting_structure": "a calculated one from the Open Quantum Materials Database"}, "ground_state": {"method": "r²SCAN", "program": "dft", "energy_above_hull_meV_per_atom": 36, "magnetic_order": "none"}, "notes_on_the_results": {"notes": ["The plasma frequency is 5.61 eV in the ab plane and 5.35 along c, with a root mean square of 5.52. On their own k-mesh, these sums have 0.44 states per eV and atom at the Fermi level.", "The resistivity times λ is 12.1 × 10⁻¹⁶ Ω m² in the ab plane and 14.4 along c, with a harmonic mean of 12.8."]}, "run_times": {"this_property": ["r²SCAN single point with band energies (10 atoms, 256 k-points, bands at 50 k-points): 20 s on 4 vCPUs (AMD EPYC).", "r²SCAN single point with band energies, 6 runs (10 atoms, 256 k-points): from 11 s (bands at 105 k-points) to 27 s (bands at 320 k-points) on 16 vCPUs (AMD EPYC), summing to 1.9 min.", "BoltzTraP2, band interpolation and Boltzmann transport, 4 runs (10 atoms, 7 bands): from 8 s (50 irreducible k-points) to 12 s (616 irreducible k-points) on 4 vCPUs (AMD EPYC), summing to 40 s.", "Together these used 34 vCPU-minutes."]}}